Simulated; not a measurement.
{"formula": "Ag6ZnSn", "space_group": "P-1", "property": "orbital make-up of the electronic states", "method": {"name": "r²SCAN, with Löwdin's projections of the states", "program": "our DFT code", "known_error": "In our tests on 61 crystals, our DFT code and VASP agreed within 0.05 eV on a centre and 1 point on a share nine times in ten, but another choice of orbitals often changes a share by 10 to 60% of itself, and typically moves a centre by 0.1 eV, or by 0.3 for an early metal's d and 0.7 for a metal's p."}, "notes": ["Our DFT code projects the states on free atoms' orbitals, made orthogonal by Löwdin's method, and our own script averages over energy, so counts and shares are approximate.", "A shell's centre is the mean energy of the middle 80% of its filled states, over all its element's atoms, and its marks are the means around their 10% and 90% points. Its count includes its share of the bonds, so a formally empty shell has one too.", "In our tests against measurement (in arXiv:1505.05245 and arXiv:2007.11150), r²SCAN put the d states of Zn and Cd 1.6 to 3.2 eV too high.", "Energies are from the Fermi level, and states are counted down to −12 eV, or −17 for Zn 3d, Sn 5s and Sn 5p. A shell may have gaps between its marks, so its centre is a mean and needn't be a level. Weight in a distant band can pull a mark far out, and the centre too.", "Densities of states are of both spins, and are converged to about 5%, except beside narrow peaks and in dips. Those at the Fermi level are averaged over about 0.1 eV, so beside a steep edge they take in its tail.", "These states are calculated without spin–orbit coupling, which would split Sn 5p.", "The remaining notes are on the crystal's structure and ground state.", "The crystal's structure is within 0.1 Å of space group R-3.", "r²SCAN puts grey tin, the reference for Sn, about 0.1 eV per atom too far below white tin, the metal (against the real difference in Mehl et al., arXiv:2010.07168). So a metal's formation energy can be about 0.1 eV too high for each Sn atom, as our fit to measured intermetallics also finds, with a wide scatter. That changes its energy above the hull only where elemental Sn is a competing phase."], "caution": "Some of these results are doubtful; see the notes after them.", "structure": {"cell": {"a": 5.275, "b": 5.299, "c": 5.303, "alpha": 93.51, "beta": 93.87, "gamma": 93.79}, "sites": [["Ag", "2i", 0.0399, 0.4337, 0.7522], ["Ag", "2i", 0.2484, 0.959, 0.567], ["Ag", "2i", 0.4355, 0.7515, 0.0399], ["Zn", "1a", 0, 0, 0], ["Sn", "1h", 0.5, 0.5, 0.5]], "relaxed_in": "r²SCAN", "starting_structure": "a calculated one from the Alexandria database"}, "values": {"filled_shells": {"Ag 4d": {"electrons_per_atom": 9.9, "centre_eV": -4.92, "lower_mark_eV": -6.2, "upper_mark_eV": -3.7}, "Zn 3d": {"electrons_per_atom": 10.0, "centre_eV": -7.46, "lower_mark_eV": -7.6, "upper_mark_eV": -6.8}, "Sn 5s": {"electrons_per_atom": 1.7, "centre_eV": -7.41, "lower_mark_eV": -9.3, "upper_mark_eV": -1.6}, "Sn 5p": {"electrons_per_atom": 3.2, "centre_eV": -3.23, "lower_mark_eV": -6.4, "upper_mark_eV": -0.5}}, "states_at_the_fermi_level_per_eV_per_atom": 0.25, "mean_states_per_eV_per_atom_in_ranges_from_the_fermi_level": {"−1.5 to 0 eV": 0.31, "−0.3 to 0 eV": 0.34, "0 to 0.3 eV": 0.22, "0 to 1.5 eV": 0.26}, "shares_at_the_fermi_level_percent": {"Sn 5p": 25, "Ag 4d": 11, "Sn 5s": 3, "the rest": 61}, "states_at_the_fermi_level_per_eV_per_atom_of_its_element": {"Ag 4d": 0.037, "Zn 3d": 0.004, "Sn 5s": 0.056, "Sn 5p": 0.51}}, "ground_state": {"method": "r²SCAN", "program": "our DFT code", "energy_above_hull_meV_per_atom": 79, "magnetic_order": "none"}, "notes_on_the_results": {"notes": ["Within 1.5 eV of the Fermi level the density of states, per eV and atom and averaged over about 0.1 eV, is highest (0.37) at −0.25 eV. Within 1.5 eV of the Fermi level it is lowest (0.19) at the upper end of that range.", "The rest of the states lies in shells that aren't named, such as most elements' outer s, or in no orbital, as between the atoms. At the Fermi level it is so large that the named shells are a poor description. Most metals' empty p shells aren't projected on, so their neighbours' counts and shares take in part of that weight.", "The remaining notes are on the crystal's structure and ground state.", "Another structure of this formula, one from Alexandria in space group Amm2, lies 36 meV per atom below the crystal."]}, "run_times": {"this_property": ["Our DFT code, r²SCAN single point with density of states (8 atoms, 7×7×7 k-mesh, 13×13×13 k-mesh for the density of states): 56 s on 16 vCPUs (AMD EPYC)."]}}